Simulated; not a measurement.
{"formula": "Co2Pt3Zn", "space_group": "P4/mmm", "property": "optical response and colour of a metal", "method": {"name": "r²SCAN", "program": "dft", "known_error": "In our tests on 21 metals, its reflectance near 633 nm missed the measured one by 4 percentage points in the median, but by 19 to 28 in copper, TiN and AuAl₂, and in an earlier test by 38 in VN."}, "notes": ["The spectrum is that of independent particles, without local fields or spin–orbit coupling. The free electrons' damping isn't calculated, but taken as 0.1 eV. The transitions between bands are smeared by 0.1 eV, and their lifetimes, which would smooth peaks and dips, are left out.", "A reflectance is a flat surface's at normal incidence, and the colour is that of its mirror reflection in daylight. They and ε are means over polarisations. The film is free-standing and has that mean ε, and the sunlight is AM1.5G. The sphere is far smaller than the wavelength, and a value for a range is a mean over photon energy.", "These are the figures of the magnetic order that is given, and can change much with that order. The plasma energy and colour can be far off if the moments are false.", "The lowest plasmon is taken as the first energy at which ε₁ rises through zero with an ε₂ under 2, or under 5 if that zero is sharp.", "The remaining notes are on the crystal's structure and ground state.", "r²SCAN puts the magnetic metals Cr, Fe and Co too low in energy beside many of their compounds, so one that has been made can seem unstable, most of all where that element is among its competing phases.", "r²SCAN can give a metal moments that are too large, or that the real one lacks, and can choose the wrong order."], "structure": {"cell": {"a": 2.732, "c": 10.969}, "sites": [["Co", "2g", 0, 0, 0.167], ["Pt", "1c", 0.5, 0.5, 0], ["Pt", "2h", 0.5, 0.5, 0.3312], ["Zn", "1b", 0, 0, 0.5]], "relaxed_in": "r²SCAN", "starting_structure": "a calculated one from the Alexandria database"}, "values": {"unscreened_plasma_energy_of_free_electrons_eV": 6.35, "least_unscreened_plasma_energy_over_polarisations_eV": 6.01, "polarisation_of_plasmon_and_onset": "none, as they are those of the mean ε", "lowest_plasmon_eV": null, "interband_onset_eV": null, "reflectance_percent": {"450 nm": 59, "550 nm": 60, "633 nm": 59, "650 nm": 59}, "permittivity_at_633_nm": {"ε1": -3.5, "ε2": 23}, "interband_ε2": {"0.5 eV": 46, "0.75 eV": 41, "1 eV": 31, "1.25 eV": 27, "1.5 eV": 28, "2 eV": 23, "3 eV": 16, "5 eV": 6.4}, "plasmonic_quality_−ε1/ε2_at_633_nm": 0.15, "colour_CIELAB": {"L*": 82, "a*": -1, "b*": 1, "C*": 1}, "sunlight_absorbed_by_an_opaque_piece_percent": 34, "daylight_through_a_10_nm_film_percent": 19, "width_of_hyperbolic_range_eV": 0.0, "absorption_of_a_small_sphere_in_water_um2_per_um3": {"400 to 700 nm": 13, "700 to 1350 nm": 4.6}, "mean_interband_ε2_from_800_to_2500_nm": 34}, "ground_state": {"method": "r²SCAN", "program": "dft", "energy_above_hull_meV_per_atom": 19, "magnetic_order": "ferromagnetic"}, "notes_on_the_results": {"notes": ["The free electrons' plasma energy is 6.35 eV (6.5 across c and 6.0 along c). The mean ε₁ first rises through zero at 9.15 eV, but with an ε₂ of 3.3 that is too damped to count as a plasmon. With such a loss a zero counts only if its width is under a fifth of its energy, and this one's width is 8.07 eV. The mean ε has no plasmon up to 24 eV.", "The mean ε₂ of the transitions between bands is already over 1 at 0.3 eV, the lowest energy that is looked at, so no onset is given.", "At 633 nm, depending on the polarisation, it reflects 57% across c and 63% along c, a contrast of 7 points by the unrounded values.", "The absorption of a small sphere of it in water has no strong, clear peak between 0.5 and 5 eV, but rises to 79 μm² per μm³ by 5 eV. The sphere's plasmon needs ε₁ near −3.5 and a small ε₂.", "From 7.17 eV to 7.27 eV, ε₁ is negative for one polarisation and positive for another, and that is the widest of several such stretches. But to count as hyperbolic it has to be larger in size than ε₂ in both, and no such range is 0.05 eV wide. Within that stretch it comes nearest at 7.24 eV, where ε is −0.61 + 5.3i across c and 0.04 + 4.5i along c."]}, "run_times": {"this_property": ["r²SCAN single point with independent-particle optics (6 atoms, 1,296 k-points, 324-point k-mesh for the optics, 107 bands, k·p interpolation between the k-points, spin-polarised): 2.5 min on 4 vCPUs (AMD EPYC)."]}}